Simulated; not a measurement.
{"formula": "Mg9In2Sn", "space_group": "P4/mmm", "property": "electric field gradients and quadrupole couplings", "method": {"name": "r²SCAN", "program": "dft", "known_error": "In our tests on 74 crystals, 83 quadrupole couplings of various elements lay typically 10% from the measured ones, and within 25% four times in five, though small ones can be far off."}, "notes": ["Spin–orbit coupling is left out, which can move the gradients at and beside In and Sn. In our tests it moved some heavy elements' by next to nothing, and Bi's in Bi₂Se₃ by over half."], "caution": "Some of these results are doubtful; see the notes after them.", "values": {"sites": null}, "structure": {"cell": {"a": 4.464, "c": 13.385}, "sites": [["Mg", "1a", 0, 0, 0], ["Mg", "2e", 0, 0.5, 0.5], ["Mg", "2g", 0, 0, 0.334], ["Mg", "4i", 0, 0.5, 0.1687], ["In", "2h", 0.5, 0.5, 0.3346], ["Sn", "1c", 0.5, 0.5, 0]], "relaxed_in": "r²SCAN", "starting_structure": "a calculated one from the Alexandria database"}, "ground_state": {"method": "r²SCAN", "program": "dft", "energy_above_hull_meV_per_atom": 22, "magnetic_order": "none"}, "notes_on_the_results": {"notes": ["The gradients are for atoms at rest. Vzz is the tensor's principal value of largest size, in 10²¹ V/m², and η its asymmetry. C_Q is the size of eQVzz/h, for ¹¹⁵In, which has spin 9/2 and Q = +772 mb (Stone, IAEA, INDC(NDS)-0833, 2021). A site's number counts its element's sites in the structure's order. None is given as a value, since a gradient at In didn't settle.", "The gradient at In didn't settle, since its Vzz of about −1.31 changes by 0.39 on a coarser mesh of k-points.", "Vzz at other sites: Mg1 −0.32, Mg2 −0.09 (with η = 0.96, so of unsure sign), Mg3 −0.15, Mg4 −0.20, Sn +2.26. Vzz at Mg2 and Sn is unsure, since it changes much with the k-points.", "At another element's site that isn't called unsure, a coarser mesh of k-points may change the gradient by up to a quarter, or by 0.04 × 10²¹ V/m² where it is small."]}, "run_times": {"this_property": ["r²SCAN single point with electric field gradients (12 atoms, 726 k-points): 10 s on 16 vCPUs (AMD EPYC).", "r²SCAN single point with electric field gradients (12 atoms, 324 k-points): 18 s on 4 vCPUs (AMD EPYC).", "Together these used 3.9 vCPU-minutes."]}}